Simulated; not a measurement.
{"formula": "Ba2PtRhO6", "space_group": "C2/m", "property": "orbital make-up of the electronic states", "method": {"name": "r²SCAN, with Löwdin's projections of the states", "program": "our DFT code", "known_error": "In our tests on 61 crystals, our DFT code and VASP agreed within 0.05 eV on a centre and 1 point on a share nine times in ten, but another choice of orbitals often changes a share by 10 to 60% of itself, and typically moves a centre by 0.1 eV, or by 0.3 for an early metal's d and 0.7 for a metal's p."}, "notes": ["Our DFT code projects the states on free atoms' orbitals, made orthogonal by Löwdin's method, and our own script averages over energy, so counts and shares are approximate.", "A shell's centre is the mean energy of the middle 80% of its filled states, over all its element's atoms, and its marks are the means around their 10% and 90% points. Its count includes its share of the bonds, so a formally empty shell has one too.", "What a shell has below the lowest energy that is counted, as in the 2s bands of N, O and F, is left out, so its count can be short.", "Energies are from the Fermi level, and states are counted down to −12 eV, or −17 for Ba 5p. A shell may have gaps between its marks, so its centre is a mean and needn't be a level. Weight in a distant band can pull a mark far out, and the centre too.", "Densities of states are of both spins, and are converged to about 5%, except beside narrow peaks and in dips. Those at the Fermi level are averaged over about 0.1 eV, so beside a steep edge they take in its tail.", "The rest of the states lies in shells that aren't named, such as most elements' outer s, or in no orbital, as between the atoms. Most metals' empty p shells aren't projected on, so their neighbours' counts and shares take in part of that weight.", "The empty d shell of Ba is projected on for the shares, and not for the counts.", "The d shell of Ba is wide enough to take in part of the neighbours' states, so its weight at the Fermi level can be too high.", "These states are calculated without spin–orbit coupling, which would split Ba 5p and Pt 5d.", "The remaining notes are on the crystal's structure and ground state.", "Without a U, r²SCAN can turn an insulating oxide or halide with moments into a metal.", "The magnetic orders were compared without spin–orbit coupling, which is strong on Rh, and can change which is lowest.", "r²SCAN can give a metal moments that are too large, or that the real one lacks, and can choose the wrong order."], "caution": "The crystal's structure or ground state is in some doubt; see the notes after the results.", "values": {"filled_shells": {"Ba 5p": {"electrons_per_atom": 5.9, "centre_eV": -11.4, "lower_mark_eV": -12.0, "upper_mark_eV": -9.7}, "Pt 5d": {"electrons_per_atom": 7.6, "centre_eV": -4.29, "lower_mark_eV": -6.7, "upper_mark_eV": -0.7}, "Rh 4d": {"electrons_per_atom": 7.1, "centre_eV": -3.1, "lower_mark_eV": -6.4, "upper_mark_eV": -0.3}, "O 2p": {"electrons_per_atom": 5.0, "centre_eV": -3.36, "lower_mark_eV": -6.4, "upper_mark_eV": -0.9}}, "states_at_the_fermi_level_per_eV_per_atom": 0.34, "mean_states_per_eV_per_atom_in_ranges_from_the_fermi_level": {"−1.5 to 0 eV": 0.65, "−0.3 to 0 eV": 0.64, "0 to 0.3 eV": 0.17, "0 to 1.5 eV": 0.16}, "shares_at_the_fermi_level_percent": {"O 2p": 45, "Rh 4d": 39, "Pt 5d": 11, "Ba 5d": 3, "the rest": 2}, "states_at_the_fermi_level_per_eV_per_atom_of_its_element": {"Ba 5d": 0.045, "Pt 5d": 0.39, "Rh 4d": 1.32, "O 2p": 0.25}}, "structure": {"cell": {"a": 9.936, "b": 5.686, "c": 10.273, "beta": 106.1}, "sites": [["Ba", "4i", 0.1236, 0, 0.388], ["Ba", "4i", 0.2966, 0, 0.8618], ["Pt", "4i", 0.3953, 0, 0.224], ["Rh", "2a", 0, 0, 0], ["Rh", "2d", 0, 0.5, 0.5], ["O", "4i", 0.1791, 0, 0.1548], ["O", "4i", 0.4073, 0, 0.6524], ["O", "8j", 0.0878, 0.2487, 0.9127], ["O", "8j", 0.1241, 0.2711, 0.6321]], "relaxed_in": "r²SCAN", "starting_structure": "a calculated one from the Alexandria database"}, "ground_state": {"method": "r²SCAN", "program": "our DFT code", "energy_above_hull_meV_per_atom": 49, "magnetic_order": "ferromagnetic", "kind_of_order_is_decided_in_this_method": false}, "notes_on_the_results": {"notes": ["Within 1.5 eV of the Fermi level the density of states, per eV and atom and averaged over about 0.1 eV, is highest (0.84) at −0.40 eV. Unaveraged, it is under 0.002, as in a gap or a very light band, from about +0.54 to +0.89 eV.", "The remaining notes are on the crystal's structure and ground state.", "The crystal's relaxation began in space group R-3m with 20 atoms in the primitive cell, and didn't keep that symmetry.", "The magnetic order is undecided, since an order that lay near or below parallel spins in rougher runs has no final run on this structure.", "The ground state's Fermi level lies about 0.5 eV below a gap of about 0.4 eV, with 2 holes between them for every 20 atoms."]}, "run_times": {"this_property": ["Our DFT code, r²SCAN single point with density of states, 2 runs (40 atoms, 96 k-points, 588-point k-mesh for the density of states, spin-polarised): 8.0 to 12 min each on 16 vCPUs (Intel Xeon).", "Of these, the runs added for the analysis of the shells (methods run: r²SCAN) used 3.2 vCPU-hours.", "Of these, the runs added for the analysis of the Fermi level (methods run: r²SCAN) used 2.1 vCPU-hours.", "A calculation may also rest on runs that weren't added for it."]}}